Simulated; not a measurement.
{"formula": "Pb2YSbO6", "space_group": "C2/c", "property": "lattice thermal conductivity", "of": {"temperature_K": 600}, "method": {"name": "the phonons' Boltzmann equation with three-phonon, four-phonon and isotope scattering, and wave-like tunnelling between branches, on forces from r²SCAN", "program": "The DFT code, phono3py 4.13 and FourPhonon 1.3, with our own scripts for the force constants", "known_error": "In our tests near 300 K, some in PBEsol, crystals that were too anharmonic for this method or had imaginary modes came out at 0.3 to 4 times the measured value."}, "notes": ["An element's sites are numbered in the order in which the structure lists them.", "Wavevectors q are in the reciprocal axes of the conventional cell.", "The vibrations are calculated without spin–orbit coupling, which can shift them with such heavy atoms.", "The remaining notes are on the crystal's structure and ground state.", "The gap in r²SCAN is typically 20 to 30% too narrow, by our tests.", "With spin–orbit coupling a gap in r²SCAN is usually too narrow, so it needn't be nearer the real one than the gap without."], "caution": "Some of these results are doubtful; see the notes after them.", "structure": {"cell": {"a": 10.228, "b": 5.858, "c": 10.189, "beta": 108.61}, "sites": [["Pb", "8f", 0.1325, 0.2134, 0.6274], ["Y", "4e", 0, 0.2531, 0.25], ["Sb", "4c", 0.25, 0.25, 0], ["O", "8f", 0.1006, 0.204, 0.085], ["O", "8f", 0.149, 0.0363, 0.85], ["O", "8f", 0.157, 0.4853, 0.3844]], "relaxed_in": "r²SCAN", "starting_structure": "a measured one from the Crystallography Open Database"}, "values": {"conductivity_W_per_m_K": null}, "ground_state": {"method": "r²SCAN", "program": "dft", "energy_above_hull_meV_per_atom": 12, "magnetic_order": "none"}, "notes_on_the_results": {"notes": ["The conductivity isn't settled, since at 600 K the calculated widths of its phonons are on average 11.5% of their frequencies, and we trust this perturbation theory only up to 8%. The fitted force constants give no imaginary phonon.", "The solution itself came to 1.02 W/(m K), as a mean over directions. That and the figures below may be far off, and count as no values. In our tests, crystals that were too anharmonic mostly came out at 0.4 to 0.9 times their measured conductivities, but CuI at 4 times. The force constants were fitted to the forces in 70 randomly displaced supercells, with Born charges found by perturbation theory with r²SCAN.", "By direction, the solution came to 0.99 W/(m K) along a, 0.97 along b and 1.07 along c, and its principal values are 0.97, 0.98 and 1.12. The lowest lies along b.", "The heat capacity is 2.71 MJ/(m³ K). In displacements as large as classical thermal motion's, the cubic forces are 21% of the harmonic ones. The strongest bonds set that figure, which says little of a loosely held atom. Over all the modes, most of which carry little heat, the phonons' widths are on average 11.5% of their frequencies. Four-phonon collisions make 25% of the scattering of those that carry the heat.", "Half of the heat is carried by phonons below 43 cm⁻¹, and nine tenths below 322, in a spectrum that reaches 730 and whose widest gap runs from 455 to 521. Half is carried by free paths of over 2.5 nm, in modes that hold 0.80% of the heat capacity. Half is carried by phonons that are faster than 2.0 km/s, and half by those that live longer than 1.4 ps. These medians follow whichever modes still carry the heat, so more scattering can raise them.", "By frequency, in steps of 100 cm⁻¹ from zero, the shares of the heat are 66, 17, 5, 4, 3 and 2%, with 3% above 600. By branch, counted from the lowest at each wavevector, the first 6 carry 19, 23, 13, 1, 1 and 1%, and the other 54 together 42%.", "These are the 8 modes with the largest shares of the heat on this mesh of 350 wavevectors, each with its number of equivalent wavevectors, its frequency, speed and lifetime, and their joint share: branch 3 at q = (0, 0, 1/5), ×2, 35 cm⁻¹, 4.7 km/s, 5.1 ps, 3.9%; branch 2 at q = (0, 0, 1/5), ×2, 20 cm⁻¹, 2.8 km/s, 13 ps, 3.5%; branch 3 at q = (1/5, 0, 0), ×2, 31 cm⁻¹, 4.2 km/s, 5.5 ps, 3.3%; branch 2 at q = (1/5, 0, 0), ×2, 19 cm⁻¹, 2.6 km/s, 12 ps, 2.8%; branch 2 at q = (1/5, 0, −1/5), ×2, 20 cm⁻¹, 2.3 km/s, 14 ps, 2.5%; branch 1 at q = (1/5, 0, 0), ×2, 18 cm⁻¹, 2.5 km/s, 11 ps, 2.3%; branch 1 at q = (0, 1/7, 0), ×2, 21 cm⁻¹, 2.4 km/s, 8.5 ps, 2.2%; branch 1 at q = (0, 1/7, 1/5), ×4, 25 cm⁻¹, 2.1 km/s, 7.0 ps, 2.2%. The modes nearest Γ also stand for the longer waves that the mesh misses, so their shares, and those of the lowest frequencies, depend on the mesh. The four-phonon rates are sampled at random, so the lifetime and share of a mode that is scattered mostly that way can be far off.", "It would be 15% higher without four-phonon scattering, the same with one isotope of each element, and the same by relaxation times, which treat every collision as resisting the flow. Tunnelling between modes gives 61% of it, or 0.63 W/(m K), which is left out of the shares of the heat above. Our own correction for the longest sound waves, which phono3py's mesh samples poorly, gives 6% of the conductivity. In grains of 100 nm, whose walls scatter every phonon, it is 0.99 W/(m K), or 97% as much. That includes 0.63 W/(m K) of tunnelling, which was calculated again with the walls' scattering added to the modes' widths. Of the heat in those grains, tunnelling aside, half is carried below 51 cm⁻¹ and nine tenths below 337, and the lowest three branches carry 50%. With tunnelling, the conductivity within such a grain is 0.95 W/(m K) along a, 0.94 along b and 1.03 along c. Tunnelling isn't calculated again for the mean values without four-phonon scattering and with one isotope of each element, but is held at 0.63 W/(m K).", "By the fitted force constants, the lowest optical mode at Γ is 51 cm⁻¹, moving the atoms mostly along a, with 84% of its kinetic energy on Pb; and the lowest mode of the waves that double the cell, at the zone-boundary point q = (1, 0, 0), is 37 cm⁻¹, with 57% of its kinetic energy on O (24% on O2 and 18% on O1) and 39% on Pb. Under 40 cm⁻¹ the fit can be off by tens of cm⁻¹, and can hide a weak instability. A mode can be low because its atoms are heavy, so these shares needn't show which atom is held most loosely.", "At 600 K its phonons are strongly damped. Heat then also shifts their frequencies, which is left out, and can change the value by a third or more.", "A separate calculation of its harmonic spectrum, by frozen waves, found no imaginary mode at its own wavevectors."]}, "run_times": {"this_property": ["Drawing of randomly displaced supercells: 2 s on 4 vCPUs (Intel Xeon).", "r²SCAN single point, 72 runs: from 10 s (60 atoms, 3 k-points) to 4.7 min (100 atoms, 6 k-points) on 4 vCPUs, summing to 55 min.", "r²SCAN single point, 2 runs: 11 s (80 atoms, 3 k-points) and 23 s (100 atoms, 6 k-points) on 16 vCPUs.", "r²SCAN DFPT permittivity and Born charges with their ground state (20 atoms, 32 k-points, further k-points of its own for the field's response): 20 s on 16 vCPUs (AMD EPYC).", "phono3py and FourPhonon, phonon Boltzmann transport with three-phonon scattering and randomly sampled four-phonon processes, after a fit of force constants to given forces (20 atoms, 350 three-phonon q-points): 8.7 min on 16 vCPUs (AMD EPYC).", "Together these used 6.2 vCPU-hours."]}}